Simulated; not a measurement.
{"formula": "Ba2SnTe2S2", "space_group": "P2_1/m", "property": "spin–orbit splittings at the band edges", "method": {"name": "r²SCAN with spin–orbit coupling", "program": "dft", "known_error": "In our tests on 11 semiconductors with no atom heavier than tellurium, r²SCAN's split-off energies were typically 5% under the measured ones (in Carrier and Wei, arXiv:cond-mat/0403409), while its gaps are usually too narrow, and its spin splittings have had only one test against measurement (Sakano et al., arXiv:1205.3005)."}, "notes": ["The bands, and so the gap, were made self-consistent with spin–orbit coupling, with no atom moved.", "The crystal has an inversion, which with time reversal keeps every level twofold, so no band's spins are split.", "Coordinates of k are in the reciprocal axes of the conventional cell.", "The remaining notes are on the crystal's structure and ground state.", "Without spin–orbit coupling, a narrow gap in r²SCAN+rVV10 of a compound of Sb, Te, Hg or Tl can be too wide as well as too narrow."], "caution": "Some of these results are doubtful; see the notes after them.", "structure": {"cell": {"a": 7.555, "b": 7.127, "c": 9.043, "beta": 107.29}, "sites": [["Ba", "2e", 0.1939, 0.25, 0.0459], ["Ba", "2e", 0.2152, 0.25, 0.5581], ["Sn", "2e", 0.7649, 0.25, 0.6876], ["Te", "2e", 0.5903, 0.25, 0.3791], ["Te", "2e", 0.6083, 0.25, 0.921], ["S", "4f", 0.0124, 0.0034, 0.2582]], "relaxed_in": "r²SCAN+rVV10", "starting_structure": "a guess, made by putting other elements into another crystal's structure, and relaxing or resizing it with learned potentials"}, "values": {"r²SCAN_gap_without_the_coupling_eV": 1.01, "r²SCAN_gap_with_the_coupling_eV": 0.92, "valence_top_at": "Γ", "conduction_bottom_at": "zone-boundary point k = (0.5, 0, 0)", "valence_spin_splitting_meV": 0, "valence_spin_splitting_coefficient_α_eV_Å": 0, "conduction_spin_splitting_meV": 0, "conduction_spin_splitting_coefficient_α_eV_Å": 0}, "ground_state": {"method": "r²SCAN+rVV10", "program": "dft", "energy_above_hull_meV_per_atom": 0, "magnetic_order": "none"}, "notes_on_the_results": {"notes": ["Without the coupling, the valence edge at Γ has three levels within 665 meV. With it, the second pair of levels there lies 497 meV lower than the first, and the third 818 meV lower. The closest fit to one threefold level has a split-off energy of 379 meV. That doesn't count as a value, since levels so far apart may be unrelated, and fit by chance.", "Without the coupling, the conduction edge isn't a threefold level that lies clear of the other bands, so it gets no split-off energy."]}, "run_times": {"this_property": ["r²SCAN single point (14 atoms, 24 k-points): 14 s on 4 vCPUs (AMD EPYC).", "r²SCAN single point (14 atoms, 90 k-points): 10 s on 16 vCPUs (AMD EPYC).", "r²SCAN single point with band energies (14 atoms, 24 k-points, bands at 76 k-points): 12 s on 16 vCPUs (AMD EPYC).", "r²SCAN single point with band energies, 2 runs (14 atoms, 24 k-points): 17 s (bands at 10 k-points) and 20 s (bands at 21 k-points) on 4 vCPUs (AMD EPYC).", "r²SCAN+SOC single point with band energies (14 atoms, 24 k-points, with a search for the band edges over many further k-points): 26 s on 16 vCPUs (AMD EPYC).", "Together these used 16 vCPU-minutes."]}}